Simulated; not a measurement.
{"formula": "Cu2Au8Al3", "space_group": "Cmmm", "property": "orbital make-up of the electronic states", "method": {"name": "r²SCAN, with Löwdin's projections of the states", "program": "our DFT code", "known_error": "In our tests on 61 crystals, our DFT code and VASP agreed within 0.05 eV on a centre and 1 point on a share nine times in ten, but another choice of orbitals often changes a share by 10 to 60% of itself, and typically moves a centre by 0.1 eV, or by 0.3 for an early metal's d and 0.7 for a metal's p."}, "notes": ["Our DFT code projects the states on free atoms' orbitals, made orthogonal by Löwdin's method, and our own script averages over energy, so counts and shares are approximate.", "A shell's centre is the mean energy of the middle 80% of its filled states, over all its element's atoms, and its marks are the means around their 10% and 90% points. Its count includes its share of the bonds, so a formally empty shell has one too.", "Energies are from the Fermi level, and states are counted down to −12 eV, or −17 for Al 3p. A shell may have gaps between its marks, so its centre is a mean and needn't be a level. Weight in a distant band can pull a mark far out, and the centre too.", "Densities of states are of both spins, and are converged to about 5%, except beside narrow peaks and in dips. Those at the Fermi level are averaged over about 0.1 eV, so beside a steep edge they take in its tail.", "These states are calculated without spin–orbit coupling, which would split Au 5d."], "caution": "Some of these results are doubtful; see the notes after them.", "structure": {"cell": {"a": 7.878, "b": 12.757, "c": 4.429}, "sites": [["Cu", "4i", 0, 0.2298, 0], ["Au", "4j", 0, 0.1165, 0.5], ["Au", "4j", 0, 0.3416, 0.5], ["Au", "8p", 0.222, 0.3833, 0], ["Al", "2a", 0, 0, 0], ["Al", "4h", 0.2927, 0, 0.5]], "relaxed_in": "r²SCAN", "starting_structure": "a calculated one from the Alexandria database"}, "values": {"filled_shells": {"Cu 3d": {"electrons_per_atom": 9.8, "centre_eV": -2.59, "lower_mark_eV": -4.7, "upper_mark_eV": -1.9}, "Au 5d": {"electrons_per_atom": 9.7, "centre_eV": -5.06, "lower_mark_eV": -6.6, "upper_mark_eV": -3.1}, "Al 3p": {"electrons_per_atom": 2.4, "centre_eV": -4.77, "lower_mark_eV": -8.3, "upper_mark_eV": -0.8}}, "states_at_the_fermi_level_per_eV_per_atom": 0.3, "mean_states_per_eV_per_atom_in_ranges_from_the_fermi_level": {"−1.5 to 0 eV": 0.33, "−0.3 to 0 eV": 0.31, "0 to 0.3 eV": 0.29, "0 to 1.5 eV": 0.29}, "shares_at_the_fermi_level_percent": {"Al 3p": 24, "Au 5d": 18, "Cu 3d": 6, "the rest": 52}, "states_at_the_fermi_level_per_eV_per_atom_of_its_element": {"Cu 3d": 0.11, "Au 5d": 0.088, "Al 3p": 0.32}}, "ground_state": {"method": "r²SCAN", "program": "our DFT code", "energy_above_hull_meV_per_atom": 69, "magnetic_order": "none"}, "notes_on_the_results": {"notes": ["Within 1.5 eV of the Fermi level the density of states, per eV and atom and averaged over about 0.1 eV, is highest (0.38) at the lower end of that range. Within 1.5 eV of the Fermi level it is lowest (0.27) at +1.00 eV.", "The rest of the states lies in shells that aren't named, such as most elements' outer s, or in no orbital, as between the atoms. At the Fermi level it is so large that the named shells are a poor description. Most metals' empty p shells aren't projected on, so their neighbours' counts and shares take in part of that weight."]}, "run_times": {"this_property": ["Our DFT code, r²SCAN single point with density of states (13 atoms, 288 k-points, 1,500-point k-mesh for the density of states): 22 s on 16 vCPUs (AMD EPYC)."]}}